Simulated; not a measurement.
{"formula": "PdSnP", "space_group": "P2_1/c", "property": "relaxed structure and formation energy", "method": {"name": "r²SCAN", "program": "dft", "known_error": "On compounds other than oxides and halides in our tests, it missed measured formation enthalpies by 0.06 eV per atom and volumes by 1.6% on average. Its competing phases and elements may have used any of our builds. Put on one zero, their energies agreed within 0.13 meV per atom in nine of ten, but about one magnetic run in fifty ended in another state."}, "notes": ["A learned potential took the relaxation's first steps, and DFT finished it. No distortion of lower symmetry was looked for, except any that an order of spins or orbitals brings, so the crystal may be unstable against one.", "The values with spin–orbit coupling rest on a further run, with no atom moved. All the others leave it out.", "The hull is built from a list of measured and predicted phases of these elements, in the same method. Most of those were relaxed by a learned potential and then loosely by DFT, which in a few left the potential's cell as it was.", "In our tests the cohesive energies of 22 transition metals missed by 0.4 eV per atom on average, and a compound carries its elements' errors in proportion.", "The states at the Fermi level are averaged over about 0.1 eV.", "Our list of phases has no other structure of this formula, so none was compared.", "r²SCAN puts grey tin, the reference for Sn, about 0.1 eV per atom too far below white tin, the metal (against the real difference in Mehl et al., arXiv:2010.07168). So a metal's formation energy can be about 0.1 eV too high for each Sn atom, as our fit to measured intermetallics also finds, with a wide scatter. That changes its energy above the hull only where elemental Sn is a competing phase."], "values": {"formation_energy_eV_per_atom": -0.339, "energy_above_hull_meV_per_atom": 78, "cohesive_energy_eV_per_atom": 3.92, "band_gap_eV": 0.0, "states_at_fermi_level_per_eV_per_atom": 0.14, "unenhanced_sommerfeld_coefficient_mJ_per_K2_per_mol_of_atoms": 0.33, "density_g_per_cm3": 7.35, "volume_Å3_per_atom": 19.28, "magnetic_order": "none", "formation_energy_with_spin_orbit_eV_per_atom": -0.337, "band_gap_with_spin_orbit_eV": 0.0, "states_at_fermi_level_with_spin_orbit_per_eV_per_atom": 0.14, "dimensions_of_bonding": 3, "is_polar": false, "nearest_neighbours_Å": {"Pd–P": 2.41, "Sn–P": 2.58}, "neighbours": {"Pd": "3 P (2 at 2.41 and 1 at 2.42 Å), 3 Sn (1 at 2.69 and 2 at 2.71 Å) and 1 Pd at 2.83 Å", "Sn": "2 P at 2.58 and 3.27 Å and 3 Pd (1 at 2.69 and 2 at 2.71 Å) [3 more P at 3.45 to 3.53 Å]", "P": "3 Pd (2 at 2.41 and 1 at 2.42 Å) and 2 Sn at 2.58 and 3.27 Å"}, "shortest_distances_of_other_pairs_Å": {"Sn–Sn": 3.55}, "lowest_mixture_of_other_formulas": [{"formula": "PdP2", "space_group": "C2/c", "share_of_atoms": 0.5, "formation_energy_eV_per_atom": -0.497, "structure_is_from": "the Materials Project"}, {"formula": "PdSn2", "space_group": "Fm-3m", "share_of_atoms": 0.5, "formation_energy_eV_per_atom": -0.338, "structure_is_by_analogy": true}], "energy_above_that_mixture_meV_per_atom": 78}, "structure": {"cell": {"a": 6.715, "b": 6.345, "c": 6.396, "beta": 121.91}, "sites": [["Pd", "4e", 0.2086, 0.0178, 0.497], ["Sn", "4e", 0.3369, 0.6283, 0.6873], ["P", "4e", 0.1551, 0.1328, 0.8233]], "relaxed_in": "r²SCAN", "before_relaxation": {"source": "a guess, made by putting other elements into a known structure and scaling its cell", "space_group": "P2_1/c", "cell": {"a": 6.43, "b": 6.399, "c": 6.501, "beta": 119.82}, "sites": [["Pd", "4e", 0.2229, 0.012, 0.4954], ["Sn", "4e", 0.3371, 0.6358, 0.6813], ["P", "4e", 0.1601, 0.1329, 0.8236]]}}, "notes_on_the_results": {"notes": ["Through its 3 P, Pd shares an edge with 1 Pd, and corners with 4 Pd (Pd–P–Pd 126 to 128°). That count leaves out Sn.", "The formation energy is relative to fcc Pd (ferromagnetic in r²SCAN, unlike the real metal; the moments lower that metal by about 10 meV per Pd atom), grey Sn and black P (measured enthalpies usually start from red P or else from white P, which lies higher).", "The PdSn₂ in the mixture lies 7 meV per atom below a measured form, which is in space group I4_1/acd (COD 1536200).", "No lower state came from starting with parallel spins.", "Its electrons could fill whole bands, but these overlap the next by at least 0.72 eV."]}, "run_times": {"relaxation_and_ground_state": ["The learned potential PET-MAD, first guess at the structure, which DFT may not use (12 atoms): 11 s on 4 vCPUs (AMD EPYC).", "r²SCAN single point, 2 runs (12 atoms): 11 s (144 k-points, light settings) and 18 s (36 k-points, spin-polarised) on 4 vCPUs (AMD EPYC).", "r²SCAN single point, 3 runs (12 atoms): from 10 s (144 k-points, spin-polarised, light settings) to 16 s (384 k-points) on 16 vCPUs (AMD EPYC), summing to 36 s.", "r²SCAN relaxation (12 atoms, 180 k-points, 8 steps): 20 s on 16 vCPUs (AMD EPYC).", "r²SCAN single point with band energies, 3 runs (12 atoms, 180 k-points): from 6 s (bands at 30 k-points) to 22 s (bands at 272 k-points) on 16 vCPUs (AMD EPYC), summing to 38 s.", "r²SCAN single point with density of states (12 atoms, 96 k-points, 768-point k-mesh for the density of states): 14 s on 16 vCPUs (AMD EPYC).", "r²SCAN+SOC single point with density of states (12 atoms, 96 k-points, 768-point k-mesh for the density of states): 51 s on 16 vCPUs (AMD EPYC).", "Together these used 45 vCPU-minutes."]}}